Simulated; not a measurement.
{"formula": "InSn2Te3", "space_group": "P-3m1", "property": "relaxed structure and formation energy", "method": {"name": "r²SCAN+rVV10", "program": "dft", "known_error": "On compounds with a large volume per atom in our tests, it missed measured formation enthalpies by 0.06 eV per atom and volumes by 1.7% on average. Its competing phases and elements may have used any of our builds. Put on one zero, their energies agreed within 0.13 meV per atom in nine of ten, but about one magnetic run in fifty ended in another state."}, "notes": ["A learned potential took the relaxation's first steps, and DFT finished it. No distortion of lower symmetry was looked for, except any that an order of spins or orbitals brings, so the crystal may be unstable against one.", "The values with spin–orbit coupling rest on a further run, with no atom moved. All the others leave it out.", "The hull is built from a list of measured and predicted phases of these elements, in the same method. Most of those were relaxed by a learned potential and then loosely by DFT, which in a few left the potential's cell as it was.", "The states at the Fermi level are averaged over about 0.1 eV.", "A label such as Te1 counts that element's sites, in the structure's order.", "The formation energy is relative to fcc In, grey Sn and trigonal Te.", "Our list of phases has no other structure of this formula, so none was compared.", "The relaxed crystal is itself among the listed phases, one from the Materials Project."], "values": {"formation_energy_eV_per_atom": -0.307, "energy_above_hull_meV_per_atom": 28, "cohesive_energy_eV_per_atom": 3.16, "band_gap_eV": 0.0, "states_at_fermi_level_per_eV_per_atom": 0.34, "unenhanced_sommerfeld_coefficient_mJ_per_K2_per_mol_of_atoms": 0.79, "density_g_per_cm3": 6.59, "volume_Å3_per_atom": 30.89, "magnetic_order": "none", "formation_energy_with_spin_orbit_eV_per_atom": -0.297, "band_gap_with_spin_orbit_eV": 0.0, "states_at_fermi_level_with_spin_orbit_per_eV_per_atom": 0.33, "dimensions_of_bonding": 3, "is_polar": false, "nearest_neighbours_Å": {"In–Te": 3.13, "Sn–Te": 3.13}, "neighbours": {"In": "6 Te at 3.13 Å [InTe₆ octahedron]", "Sn": "6 Te (3 at 3.13 and 3 at 3.15 Å) [SnTe₆ octahedron]", "Te1": "6 Sn at 3.15 Å", "Te2": "3 In at 3.13 Å and 3 Sn at 3.13 Å"}, "lowest_mixture_of_other_formulas": [{"formula": "SnTe", "space_group": "Fm-3m", "share_of_atoms": 0.667, "formation_energy_eV_per_atom": -0.283, "structure_is_from": "the Materials Project"}, {"formula": "InTe", "space_group": "R3m", "share_of_atoms": 0.333, "formation_energy_eV_per_atom": -0.439, "structure_is_by_analogy": true}], "energy_above_that_mixture_meV_per_atom": 28}, "structure": {"cell": {"a": 4.429, "c": 10.91}, "sites": [["In", "1a", 0, 0, 0], ["Sn", "2d", "1/3", "2/3", 0.3309], ["Te", "1b", 0, 0, 0.5], ["Te", "2d", "1/3", "2/3", 0.8352]], "relaxed_in": "r²SCAN+rVV10", "before_relaxation": {"source": "a calculated one from the Materials Project", "space_group": "P-3m1", "cell": {"a": 4.46, "c": 11.001}, "sites": [["In", "1a", 0, 0, 0], ["Sn", "2d", "1/3", "2/3", 0.3313], ["Te", "1b", 0, 0, 0.5], ["Te", "2d", "1/3", "2/3", 0.8342]]}}, "notes_on_the_results": {"notes": ["Through its 6 Te, In shares edges with 6 In and 6 Sn, and corners with 6 Sn. Through its 6 Te, Sn shares edges with 3 In and 9 Sn, and corners with 3 In and 3 Sn (Sn–Te–Sn 180°).", "No lower state came from starting with parallel or opposed spins."]}, "run_times": {"relaxation_and_ground_state": ["r²SCAN+rVV10 single point, 9 runs: from 4 s (6 atoms, 243 k-points, light settings) to 27 s (12 atoms, 128 k-points, spin-polarised, light settings) on 4 vCPUs, summing to 1.8 min.", "r²SCAN+rVV10 relaxation (6 atoms, 243 k-points, 5 steps): 18 s on 4 vCPUs (AMD EPYC).", "r²SCAN+rVV10 single point with band energies (6 atoms, 243 k-points, bands at 139 k-points): 17 s on 4 vCPUs (Intel Xeon 6975P-C).", "r²SCAN+rVV10 single point with density of states (6 atoms, 144 k-points, 1,152-point k-mesh for the density of states): 11 s on 4 vCPUs (Intel Xeon Platinum 8488C).", "r²SCAN+rVV10+SOC single point with density of states (6 atoms, 144 k-points, 1,152-point k-mesh for the density of states): 51 s on 4 vCPUs (Intel Xeon Platinum 8259CL).", "Together these used 14 vCPU-minutes."]}}